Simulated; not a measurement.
{"material": "amorphous Ta₈₄Al₁₆ oxide", "family": "optical oxide films and glasses", "design": {"base": "Ta", "second": "Al", "second_percent": 16, "third": null, "third_percent": 0, "fourth": null, "fourth_percent": 0}, "nominal_atomic_percent": {"Al": 4.79, "O": 70.06, "Ta": 25.15}, "method": "One cell of this glass, which learned potentials quenched from the melt and DFT then relaxed. One cell's values scatter about the glass's. Springs kept the hot anions from pairing. So fast a quench leaves more disorder than a real glass has, and the composition may really crystallise or unmix. VASP then calculated the cells in r²SCAN+rVV10 at one k-point, without spin. A cell counts as relaxed if no force is over 0.15 eV/Å. A learned potential proposes how the ions follow a strain or a field, and directions in which it slides are pinned. That can leave one cell's modulus a fifth too high. The moduli are Voigt's averages, an upper bound. Neighbours are counted within 1.32 times the cation's usual distance to its three nearest anions, and their means are over the cations. The mean bond length averages each kind of bond's median. The formation energy is from the elements' crystals and molecules, whose runs had their own cutoff and k-meshes, with no correction. The electrons' responses are plain r²SCAN's. The spectrum is of independent electrons on a finer mesh, with the empty bands raised by HSE06's shift. Tauc's line is fitted where α is 30,000 to 200,000 per cm, and no gap is given where it ends well below the cells' lowest transitions. The index is at 633 nm, from ε∞ in a finite field, with that spectrum's dispersion.", "check_against_measurements": {"summary": "Against measurements on dense films and bulk glasses of oxides and oxynitrides, this method's mean error, and its root-mean-square error in a change, were: density 1% low and 5% (45 cases); Young's modulus 18% low and 21% (29 cases); index 1% high and 3% (34 cases); dielectric constant κ 3% low and 37% (76 cases); Tauc gap 13% low and 23% (31 cases, and 1 with no value). Over amorphous materials of all sorts, they were 1% high and 2% for 50 bond lengths, and 1% high and 13% for 53 coordination numbers. No formation energy or thermal conductivity was compared.", "properties": {"density": {"bar": "met", "least_change_taken_as_resolved": "12%"}, "Young's modulus": {"bar": "missed, with an error in a change of 21% (23% among films), against a bar of 11% and 64% for predicting no change", "least_change_taken_as_resolved": "26%"}, "refractive index": {"bar": "missed, with an error in a change of 4.1% among films, against a bar of 3.5% and 19% for predicting no change", "least_change_taken_as_resolved": "7%"}, "dielectric constant κ": {"bar": "missed, with an error in a change of 37% (45% among films), against a bar of 15% and 90% for predicting no change", "least_change_taken_as_resolved": "57%"}, "Tauc gap": {"bar": "missed, with an error in a change of 23%, against a bar of 9% and 39% for predicting no change", "least_change_taken_as_resolved": "26%"}, "mean bond length": {"bar": "missed, with an error in a change of 2.7% among films, against a bar of 2% and 22% for predicting no change", "least_change_taken_as_resolved": "4%"}, "mean coordination number": {"bar": "missed, with an error in a change of 13% (15% among films), against a bar of 10% and 69% for predicting no change", "least_change_taken_as_resolved": "17%"}}}, "atoms_in_the_cell": {"Al": 5, "O": 70, "Ta": 25}, "density_g_per_cm3": 6.825, "youngs_modulus_gpa": 89.928, "mean_coordination": 5.4, "mean_bond_length_angstrom": 1.938, "formation_energy_ev_per_atom": -3.043, "bulk_modulus_gpa": 58.399, "shear_modulus_gpa": 36.164, "failures": [], "structure_from_the_learned_potential": {"cubic_cell_side_angstrom": 11.249, "positions_angstrom": {"Al": [[7.532, 8.602, 11.195], [2.917, 4.725, 1.177], [7.294, 4.036, 9.61], [0.362, 10.835, 2.851], [8.172, 4.069, 5.225]], "O": [[6.066, 8.969, 5.434], [1.661, 9.192, 6.457], [8.781, 4.837, 9.003], [3.143, 2.111, 0.399], [8.568, 1.513, 1.339], [9.504, 9.136, 7.367], [8.478, 3.002, 3.844], [1.031, 7.977, 10.953], [7.192, 10.864, 7.693], [10.521, 6.436, 7.66], [4.218, 0.464, 2.837], [4.531, 6.202, 7.103], [2.728, 9.688, 0.718], [3.112, 1.414, 5.605], [0.643, 9.917, 4.273], [6.442, 6.638, 8.93], [8.099, 7.059, 0.412], [5.133, 2.881, 4.055], [8.028, 2.487, 9.957], [6.75, 4.712, 11.109], [7.697, 6.915, 6.679], [8.733, 0.326, 4.934], [4.922, 0.031, 0.44], [9.524, 0.622, 7.679], [7.539, 9.889, 1.159], [1.021, 0.683, 6.799], [5.105, 8.839, 8.063], [2.969, 8.211, 9.621], [9.228, 6.286, 2.605], [2.066, 6.077, 8.172], [10.938, 4.265, 3.074], [1.9, 2.307, 8.689], [0.632, 7.18, 3.006], [6.283, 4.092, 8.188], [10.46, 7.761, 4.991], [9.807, 0.49, 10.345], [9.405, 5.333, 5.269], [2.202, 4.277, 10.816], [2.69, 8.591, 3.241], [0.169, 2.35, 0.885], [0.278, 9.555, 1.66], [1.686, 0.743, 2.464], [10.922, 3.089, 9.836], [0.22, 5.708, 10.049], [11.231, 9.713, 9.376], [5.36, 6.816, 3.845], [4.302, 0.125, 7.552], [8.188, 2.809, 6.473], [3.23, 7.618, 5.401], [9.247, 4.082, 0.653], [5.76, 8.454, 10.944], [6.572, 4.802, 5.45], [1.66, 0.37, 10.852], [3.984, 10.271, 5.336], [2.346, 6.413, 1.006], [8.319, 9.342, 9.843], [2.403, 10.464, 8.606], [4.457, 4.807, 1.953], [5.211, 9.24, 2.663], [2.608, 3.893, 6.675], [0.82, 2.559, 4.739], [2.16, 3.633, 2.352], [11.142, 3.645, 7.232], [3.707, 5.078, 4.739], [6.982, 4.899, 2.713], [6.792, 0.594, 3.087], [3.999, 6.039, 10.158], [10.493, 0.95, 3.057], [6.126, 0.738, 5.7], [1.149, 6.259, 5.397]], "Ta": [[6.278, 5.663, 7.222], [9.478, 2.247, 11.072], [2.775, 5.734, 6.274], [1.348, 8.263, 4.808], [9.542, 10.402, 8.982], [2.074, 6.39, 10.044], [10.492, 5.958, 3.796], [1.524, 2.474, 10.45], [8.093, 0.969, 6.541], [1.578, 8.169, 1.621], [1.288, 2.573, 6.571], [10.569, 4.79, 8.715], [5.601, 10.206, 6.91], [4.645, 1.2, 4.567], [6.022, 10.658, 1.822], [8.606, 1.322, 3.215], [0.692, 2.677, 2.779], [1.712, 9.738, 10.135], [5.252, 4.856, 3.598], [4.633, 8.435, 4.315], [2.566, 10.861, 6.749], [9.464, 7.481, 6.595], [4.954, 7.59, 9.554], [3.105, 0.412, 1.127], [7.952, 5.349, 1.137]]}}, "structure_relaxed_by_dft": {"cubic_cell_side_angstrom": 11.203, "positions_angstrom": {"Al": [[7.484, 8.536, 11.171], [2.947, 4.703, 1.116], [7.202, 3.964, 9.593], [0.404, 10.823, 2.813], [8.13, 4.11, 5.165]], "O": [[6.083, 8.945, 5.446], [1.677, 9.148, 6.454], [8.665, 4.782, 8.941], [3.154, 2.11, 0.316], [8.436, 1.484, 1.349], [9.429, 9.081, 7.305], [8.49, 3.008, 3.824], [1.006, 7.936, 10.9], [7.248, 10.841, 7.744], [10.439, 6.402, 7.633], [4.218, 0.464, 2.802], [4.483, 6.192, 7.108], [2.759, 9.657, 0.676], [3.142, 1.413, 5.595], [0.682, 9.93, 4.252], [6.395, 6.549, 8.952], [8.057, 6.975, 0.353], [5.124, 2.857, 4.034], [7.961, 2.42, 9.911], [6.68, 4.612, 11.116], [7.624, 6.854, 6.704], [8.75, 0.395, 4.979], [4.959, 0.057, 0.425], [9.535, 0.688, 7.684], [7.554, 9.804, 1.204], [1.009, 0.665, 6.716], [5.149, 8.807, 8.083], [2.928, 8.164, 9.545], [9.2, 6.286, 2.549], [2.003, 6.049, 8.112], [10.933, 4.289, 3.068], [1.846, 2.288, 8.614], [0.633, 7.211, 2.967], [6.165, 4.003, 8.189], [10.441, 7.773, 4.952], [9.738, 0.43, 10.327], [9.333, 5.408, 5.225], [2.15, 4.259, 10.749], [2.709, 8.568, 3.232], [0.144, 2.335, 0.852], [0.33, 9.559, 1.611], [1.717, 0.779, 2.432], [10.825, 3.04, 9.759], [0.164, 5.665, 10.02], [11.144, 9.665, 9.298], [5.364, 6.792, 3.838], [4.308, 0.112, 7.552], [8.194, 2.899, 6.46], [3.227, 7.59, 5.382], [9.218, 4.034, 0.64], [5.708, 8.388, 10.966], [6.508, 4.773, 5.434], [1.624, 0.378, 10.813], [4.013, 10.249, 5.307], [2.344, 6.388, 1.0], [8.234, 9.277, 9.807], [2.373, 10.462, 8.578], [4.471, 4.793, 1.925], [5.212, 9.208, 2.648], [2.62, 3.871, 6.646], [0.846, 2.546, 4.692], [2.177, 3.618, 2.289], [11.075, 3.65, 7.167], [3.683, 5.064, 4.703], [6.997, 4.864, 2.756], [6.753, 0.563, 3.187], [3.941, 5.984, 10.136], [10.463, 0.955, 3.008], [6.144, 0.769, 5.764], [1.137, 6.232, 5.323]], "Ta": [[6.216, 5.59, 7.238], [9.409, 2.174, 11.038], [2.746, 5.721, 6.244], [1.348, 8.263, 4.789], [9.431, 10.338, 8.901], [2.012, 6.358, 9.987], [10.468, 5.987, 3.753], [1.482, 2.443, 10.393], [8.088, 1.058, 6.569], [1.622, 8.149, 1.596], [1.281, 2.565, 6.548], [10.464, 4.737, 8.683], [5.648, 10.177, 6.93], [4.679, 1.163, 4.554], [6.041, 10.628, 1.827], [8.58, 1.308, 3.233], [0.708, 2.679, 2.754], [1.658, 9.704, 10.075], [5.236, 4.832, 3.594], [4.645, 8.413, 4.309], [2.579, 10.83, 6.716], [9.392, 7.41, 6.533], [4.916, 7.538, 9.548], [3.137, 0.421, 1.083], [7.925, 5.29, 1.138]]}}, "run_times": ["melt and quench on the learned potential PET-MAD-S 1.6 (with VASP's single points, to correct its pressure), 5 runs (100 to 101 atoms): 7,829 to 11,068 s each on 4 vCPUs (AMD EPYC).", "r²SCAN+rVV10 relaxation in VASP, 6 runs (100 to 101 atoms): 412 to 1,042 s each on 16 vCPUs (AMD EPYC, Intel Xeon).", "r²SCAN response to a field in VASP, 4 runs (100 to 101 atoms): 1,281 to 2,159 s each on 16 vCPUs (AMD EPYC, Intel Xeon).", "r²SCAN+rVV10 force constants in VASP, 4 runs (100 to 101 atoms): 504 to 894 s each on 16 vCPUs (AMD EPYC, Intel Xeon).", "r²SCAN+rVV10 elastic constants in VASP, 6 runs (100 to 101 atoms): 626 to 2,433 s each on 16 vCPUs (AMD EPYC, Intel Xeon).", "HSE06 levels in VASP, 4 runs (100 to 101 atoms): 233 to 467 s each on 16 vCPUs (AMD EPYC).", "r²SCAN optical spectrum in VASP, 4 runs (100 to 101 atoms): 417 to 936 s each on 16 vCPUs (AMD EPYC).", "melt and quench on the learned potential PET-MAD-S 1.6 (100 atoms): 6,715 s on 4 vCPUs (AMD EPYC).", "r²SCAN response to a field in VASP (again, by damped steps, as the Born charges had missed their sum rule) (100 atoms): 4,142 s on 16 vCPUs (AMD EPYC)."]}